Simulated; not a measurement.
{"formula": "Ti4NbPt5", "space_group": "P4/mmm", "property": "relaxed structure and formation energy", "method": {"name": "r²SCAN", "program": "dft", "known_error": "On alloys and other crystals with few anions or none in our tests, it missed measured formation enthalpies by 0.05 eV per atom and volumes by 1.5% on average. Its competing phases and elements may have used any of our builds. Put on one zero, their energies agreed within 0.13 meV per atom in nine of ten, but about one magnetic run in fifty ended in another state."}, "notes": ["A learned potential took the relaxation's first steps, and DFT finished it. No distortion of lower symmetry was looked for, except any that an order of spins or orbitals brings, so the crystal may be unstable against one.", "The values with spin–orbit coupling rest on a further run, with no atom moved and the spins started along c. All the others leave it out.", "The hull is built from a list of measured and predicted phases of these elements, in the same method. Most of those were relaxed by a learned potential and then loosely by DFT, which in a few left the potential's cell as it was.", "In our tests the cohesive energies of 22 transition metals missed by 0.4 eV per atom on average, and a compound carries its elements' errors in proportion.", "The states at the Fermi level are averaged over about 0.1 eV.", "A label such as Ti1 counts that element's sites, in the structure's order.", "The formation energy is relative to ω-Ti (lower in r²SCAN than its usual form), bcc Nb and fcc Pt.", "Our list of phases has no other structure of this formula, so none was compared.", "r²SCAN can give a metal moments that are too large, or that the real one lacks, and can choose the wrong order."], "caution": "Some of these results are doubtful; see the notes after them.", "structure": {"cell": {"a": 2.812, "c": 19.628}, "sites": [["Ti", "2g", 0, 0, 0.2032], ["Ti", "2g", 0, 0, 0.4011], ["Nb", "1a", 0, 0, 0], ["Pt", "1d", 0.5, 0.5, 0.5], ["Pt", "2h", 0.5, 0.5, 0.1046], ["Pt", "2h", 0.5, 0.5, 0.3026]], "relaxed_in": "r²SCAN", "before_relaxation": {"source": "a calculated one from the Alexandria database", "space_group": "P4/mmm", "cell": {"a": 2.831, "c": 19.666}, "sites": [["Ti", "2g", 0, 0, 0.2037], ["Ti", "2g", 0, 0, 0.4014], ["Nb", "1a", 0, 0, 0], ["Pt", "1d", 0.5, 0.5, 0.5], ["Pt", "2h", 0.5, 0.5, 0.1052], ["Pt", "2h", 0.5, 0.5, 0.3029]]}}, "values": {"formation_energy_eV_per_atom": -0.932, "energy_above_hull_meV_per_atom": 14, "cohesive_energy_eV_per_atom": 6.29, "band_gap_eV": 0.0, "states_at_fermi_level_per_eV_per_atom": 0.6, "unenhanced_sommerfeld_coefficient_mJ_per_K2_per_mol_of_atoms": 1.42, "density_g_per_cm3": 13.48, "volume_Å3_per_atom": 15.52, "magnetic_order": "antiferromagnetic", "kind_of_order_is_decided_in_this_method": false, "net_moment_μB_per_formula_unit": 0.0, "formation_energy_with_spin_orbit_eV_per_atom": -0.925, "band_gap_with_spin_orbit_eV": 0.0, "states_at_fermi_level_with_spin_orbit_per_eV_per_atom": 0.61, "dimensions_of_bonding": 3, "is_polar": false, "nearest_neighbours_Å": {"Ti–Pt": 2.77, "Nb–Nb": 2.81}, "neighbours": {"Ti1": "8 Pt (4 at 2.77 and 4 at 2.79 Å) and 4 Ti at 2.81 Å [cuboctahedron]", "Ti2": "8 Pt (4 at 2.77 and 4 at 2.78 Å) and 4 Ti at 2.81 Å [cuboctahedron]", "Nb": "4 Nb at 2.81 Å and 8 Pt at 2.86 Å [cuboctahedron]", "Pt1": "8 Ti at 2.78 Å and 4 Pt at 2.81 Å [cuboctahedron]", "Pt2": "4 Ti at 2.77 Å, 4 Pt at 2.81 Å and 4 Nb at 2.86 Å [cuboctahedron]", "Pt3": "8 Ti (4 at 2.77 and 4 at 2.79 Å) and 4 Pt at 2.81 Å [cuboctahedron]"}, "shortest_distances_of_other_pairs_Å": {"Ti–Nb": 3.99}, "lowest_mixture_of_other_formulas": [{"formula": "TiPt", "space_group": "P2_1/m", "share_of_atoms": 0.8, "formation_energy_eV_per_atom": -1.005, "structure_is_by_analogy": true}, {"formula": "NbPt", "space_group": "P4/mmm", "share_of_atoms": 0.2, "formation_energy_eV_per_atom": -0.71, "structure_is_by_analogy": true}], "energy_above_that_mixture_meV_per_atom": 14}, "notes_on_the_results": {"notes": ["The magnetic order is undecided, since the lowest states are too close to rank with confidence."]}, "run_times": {"relaxation_and_ground_state": ["The learned potential PET-MAD, first guess at the structure, which DFT may not use (10 atoms): 12 s on 4 vCPUs (AMD EPYC).", "r²SCAN single point, 11 runs (10 atoms): from 11 s (288 k-points, light settings) to 27 s (288 k-points, spin-polarised, light settings) on 4 vCPUs (AMD EPYC), summing to 3.9 min.", "r²SCAN single point, 24 runs (spin-polarised): from 14 s (20 atoms, 196 k-points, light settings) to 2.5 min (40 atoms, 256 k-points) on 16 vCPUs (AMD EPYC), summing to 11 min.", "r²SCAN relaxation, 3 runs (spin-polarised): from 16 s (10 atoms, 242 k-points, 5 steps) to 1.8 min (40 atoms, 66 k-points, 5 steps) on 16 vCPUs (AMD EPYC), summing to 2.5 min.", "r²SCAN single point, 3 runs (20 atoms, spin-polarised, light settings): from 59 s (144 k-points) to 77 s (169 k-points) on 16 vCPUs (AMD EPYC), summing to 3.5 min.", "r²SCAN single point with band energies (10 atoms, 1,024 k-points, bands at 155 k-points, spin-polarised): 41 s on 16 vCPUs (AMD EPYC).", "r²SCAN single point with density of states (10 atoms, 162 k-points, 1,296-point k-mesh for the density of states, spin-polarised): 22 s on 16 vCPUs (AMD EPYC).", "r²SCAN+SOC single point with density of states (10 atoms, 162 k-points, 1,296-point k-mesh for the density of states): 52 s on 16 vCPUs (AMD EPYC).", "Together these used 5.2 vCPU-hours."]}}